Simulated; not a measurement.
{"property": "adsorption energy", "adsorbate": "NiCp2", "adsorbate_name": "bis(cyclopentadienyl)nickel", "adsorbate_formula": "C10H10Ni", "surface": "α-quartz SiO₂(0001) with 9.7 geminal silanols per nm²", "series": ["Adsorption of the compounds MCp2 on α-quartz SiO₂(0001) with 9.7 geminal silanols per nm², changing the central atom M", "Adsorption of NiCp2 on hydroxylated SiO₂, changing its form and face"], "definition": "The energy of the slab with one adsorbate, less those of the relaxed clean slab and the free adsorbate, so that a negative one means binding. It has no zero-point, thermal or spin–orbit term.", "method": "Plane-wave PAW DFT, with a dipole correction and Gaussian smearing of 0.01 eV, extrapolated to none. r²SCAN+rVV10 relaxed the slabs at a cutoff of 570 eV with the Γ point. rev-vdW-DF2, RPBE-D3, HSE06-D3 and ωB97M-V are self-consistent single points on those structures, at 510 eV (570 for ωB97M-V). D3 is the dftd3 library's, with zero damping for RPBE and Becke–Johnson damping for HSE06. The free adsorbate is in a box, at Γ, relaxed from a conformer that the learned potential OrbMol chose. The DFT code's cutoffs are the middle of a smooth edge, and its single points have its search for lower electronic states. Its runs with the adsorbate are spin-polarised, with a free moment.", "slab": "The slab was cut from the bulk crystal, with five planes of Si. Its lowest layers are held at the bulk's places, and their cut bonds are capped with OH. Its top was annealed with the learned potential PET-MAD-S 1.6, and r²SCAN+rVV10 then chose among several forms. Its cell has 35 Si, 84 O and 28 H, and one adsorbate on one side, which is 0.70 per nm².", "search": "The learned potential PET-MAD with D3 and another learned potential proposed poses from 240 starts and 48 further moves. DFT took a few steps in 15 trials, and went on to relax 5. The search was for the whole molecule, and didn't look for its reactions, whose products may lie much lower. A further search with PET-MAD, from 80 more starts, let the molecule's ligands slip on its metal, and DFT's trials include its best whole poses. Starts were put in contact, so a barrier may lie between the gas and a structure here.", "known_errors": "Against 14 measured energies of small molecules on hydroxylated silica, r²SCAN+rVV10 failed our check. It missed them by 0.51 eV on average (95% of their mean), mostly binding too strongly, and changes between like cases by 0.30 eV (326%). The other methods' errors in the energies were 83% in rev-vdW-DF2, 78% in RPBE-D3, 101% in HSE06-D3 and 93% in ωB97M-V. All but one of those cases set a powder against the best site of a small patch of glass, which has deep hollows and strained Si. They leave out additions across a Si–O bond, by a rule made after the first results. On quartz, the one crystal, r²SCAN+rVV10's error was 5%. None of those adsorbates had Ni. In 76 adsorptions of molecules on silicon and, less often, its oxide and nitride, mostly weak ones, the mean differences from our values corrected to CCSD(T) were 8% (0.05 eV) for r²SCAN+rVV10, 10% for rev-vdW-DF2, 12% for ωB97M-V, 15% for RPBE-D3 and 17% for HSE06-D3. In 70 random cases, two searches that were at least as thorough as this one differed by over 0.05 eV in five (by up to 1.2 eV, or about 50%), and in a sixth only one of them found a minimum with the molecule whole. So a lower structure is missed in a few per cent or more. In 25 cases, 1.3 to 2 times the area moved the energy by 0.02 eV on average (1%), and 0.19 at most. In 27 cases on nine crystalline faces, a slab half as thick again moved it by 0.01 eV on average (1%) and 0.08 at most, but on rutile TiO₂(110) the thickness moved it by up to 0.3 eV (12%).", "adsorption_energy_eV": {"r²SCAN+rVV10": -0.48, "rev-vdW-DF2": -0.36, "RPBE-D3": -0.39, "HSE06-D3": -0.44, "ωB97M-V": -0.49}, "agreement": "The 5 functionals agree on the sign. They span 0.13 eV, or 27% of r²SCAN+rVV10's value.", "in_r²SCAN+rVV10": {"geometry": {"about": "A bond here is a distance within 0.4 Å of the sum of two covalent radii, or 0.3 Å with H.", "binding": "No atom of it is within bonding distance of the surface, and it has no ordinary hydrogen bond.", "pair_that_comes_nearest_to_a_bond_ang": {"adsorbate Ni to surface H": 2.72}, "height_of_its_lowest_C_over_the_outermost_O_ang": 2.11, "its_most_changed_bonds_free_and_adsorbed_ang": {"Ni–C": [[2.168, 2.182], [2.168, 2.181], [2.168, 2.177], [2.168, 2.175]]}, "largest_move_in_the_slab_but_for_H_ang": {"O": 0.28}, "shortest_distance_to_its_periodic_images_ang": 7.34}, "parts_of_the_energy_eV": {"straining_the_slab": 0.14, "straining_the_adsorbate": 0.01, "joining_the_two_in_those_shapes": -0.63}, "rVV10's_term_within_the_whole_eV": -0.39, "bader_charges_e": {"net_on_the_adsorbate's_atoms": 0.03}, "dipole_of_the_free_adsorbate_debye": 0.0, "shift_of_the_vacuum_level_on_adsorption_eV": -0.35, "moments_muB": {"free_adsorbate": 2.0, "clean_slab": 0.0, "slab_with_the_adsorbate": 2.0, "of_which_on_the_adsorbate_by_hirshfeld": 1.95}, "other_relaxed_structures": [{"binding": "No atom of it is within bonding distance of the surface, and it has no ordinary hydrogen bond.", "energy_from_the_same_zero_eV": -0.44}], "structure": {"about": "In Å, from the slab's nearest atom, with z along the outward normal.", "cell_ang": [[12.878, 0.0, 0.0], [-6.439, 11.153, 0.0], [0.0, 0.0, 30.0]], "adsorbate": ["Ni -0.97 -0.11 2.54", "C -1.98 1.48 3.62", "C -0.58 1.74 3.62", "C -0.17 1.89 2.27", "C -1.31 1.74 1.44", "C -2.43 1.48 2.28", "H -2.58 1.30 4.50", "H 0.06 1.78 4.48", "H 0.84 2.10 1.93", "H -1.34 1.82 0.36", "H -3.44 1.30 1.94", "C 0.46 -1.70 2.13", "C -0.71 -1.92 1.35", "C -1.81 -2.09 2.24", "C -1.31 -1.98 3.57", "C 0.09 -1.75 3.50", "H 1.45 -1.53 1.74", "H -0.78 -1.97 0.27", "H -2.83 -2.26 1.95", "H -1.90 -2.05 4.47", "H 0.75 -1.60 4.34"], "nearest_atoms_of_the_slab": ["H 0.00 0.00 0.00", "H 0.91 1.98 -0.74", "O -1.99 1.77 -2.13", "O -1.07 -2.96 -2.11", "H -3.08 -1.25 -0.80", "O 0.71 0.31 -0.58", "O -2.64 -0.40 -0.97", "O -3.29 -3.06 -0.64", "O -4.17 1.83 -0.67", "O 2.14 -1.96 -0.91", "H 1.74 -2.85 -0.77", "Si -3.27 0.89 -1.67", "O 1.26 2.89 -0.91", "Si -2.31 -3.90 -1.66", "H -1.39 4.79 -0.61", "H -5.13 1.64 -0.68", "H -4.24 -3.27 -0.69", "H 0.44 -4.75 -0.63", "Si 1.45 -0.69 -1.63", "H -3.81 3.56 -0.76", "O -0.44 5.00 -0.63", "O -1.55 -5.14 -0.96", "O 0.45 -1.02 -2.86", "O 1.39 -4.55 -0.65", "Si 0.48 4.10 -1.64", "O -3.40 4.44 -0.93", "H 4.12 -1.60 -0.64", "H 3.16 3.21 -0.68"]}}, "orbital_levels_from_the_vacuum_eV": {"about": "A thin slab's edges differ from a thick crystal's, and may be those of either face. An empty level within 1.2 eV of the vacuum is left out.", "r²SCAN+rVV10": {"clean_slab_over_the_whole_zone": {"highest_filled": -8.37, "lowest_empty": -1.91}, "free_adsorbate": {"highest_filled": -4.05, "lowest_empty": -2.15}, "with_the_adsorbate_on_the_mesh": {"highest_filled": -4.14, "lowest_empty": -2.31, "shares_of_those_on_the_adsorbate": [1.0, 0.99]}}, "HSE06": {"clean_slab_over_the_whole_zone": {"highest_filled": -9.29, "lowest_empty": -1.64}, "free_adsorbate": {"highest_filled": -4.79, "lowest_empty": -1.28}, "with_the_adsorbate_on_the_mesh": {"highest_filled": -4.85, "lowest_empty": -1.4, "shares_of_those_on_the_adsorbate": [1.0, 0.98]}}}, "runs_below": "They are those on the slab with its adsorbate, and any that ran out of memory. The references' had like inputs, and are left out with their warnings. The first steps were stopped after six on purpose, which the DFT code can call a failure.", "run_times": ["relaxations with a learned potential, and not DFT (168 atoms): 64 s on one shared H100.", "search for poses with the learned potential PET-MAD-S 1.6.0 and D3, 2 runs (168 atoms): 1,535 to 3,011 s each on 16 vCPUs (AMD EPYC, Intel Xeon).", "r²SCAN+rVV10 first steps from several poses in the DFT code, 4 runs (168 atoms): 249 to 1,893 s each on 8 vCPUs (AMD EPYC, Intel Xeon).", "r²SCAN+rVV10 relaxation, 7 runs (168 atoms): 178 to 792 s each on 8 vCPUs (AMD EPYC, Intel Xeon).", "r²SCAN+rVV10 single point, 2 runs (168 atoms): 164 to 495 s each on 8 vCPUs (AMD EPYC).", "rev-vdW-DF2 and RPBE single points (168 atoms): 199 s on 8 vCPUs (AMD EPYC).", "HSE06 single point (168 atoms): 1,124 s on 8 vCPUs (Intel Xeon).", "run in the DFT code that needed more memory: 301 s on 8 vCPUs (AMD EPYC).", "ωB97M-V single point (168 atoms): 2,136 s on 16 vCPUs (AMD EPYC)."]}